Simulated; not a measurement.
{"formula": "BaLaMnS4", "space_group": "Cmcm", "property": "band gap", "method": {"name": "HSE06, without phonons or spin–orbit coupling", "program": "dft", "known_error": "In our tests HSE06 and r²SCAN disagreed on which magnets are half-metals, as on Co₂MnSi and Co₂FeSi, and we have no test of one spin's gap against measurement."}, "notes": ["HSE06 exaggerates a metal's splitting of the spins, and can make a half-metal of one that really has no such gap, or no moments.", "The calculation keeps the crystal's symmetry, so it could miss a gap that needs orbitals or charges to order, or atoms to pair.", "The remaining notes are on the crystal's structure and ground state.", "Without a U, r²SCAN can turn an insulating sulfide or selenide with moments into a metal, as r²SCAN did GaV₄S₈ in our tests, though most such metals had no gap in HSE06 either.", "r²SCAN can give a metal moments that are too large, or that the real one lacks, and can choose the wrong order."], "structure": {"cell": {"a": 6.584, "b": 15.233, "c": 6.623}, "sites": [["Ba", "4c", 0, 0.1067, 0.25], ["La", "4c", 0, 0.3829, 0.25], ["Mn", "4c", 0, 0.7529, 0.25], ["S", "4c", 0, 0.5715, 0.25], ["S", "4c", 0, 0.9097, 0.25], ["S", "8d", 0.25, 0.25, 0]], "relaxed_in": "r²SCAN", "starting_structure": "a calculated one from the Alexandria database"}, "values": {"band_gap_eV": 0.0, "gap_of_one_spin_eV": 2.03}, "ground_state": {"method": "r²SCAN", "program": "dft", "energy_above_hull_meV_per_atom": 68, "band_gap_eV": 0.0, "magnetic_order": "ferromagnetic"}, "notes_on_the_results": {"notes": ["The valence and conduction bands overlap, by at least 0.41 eV.", "It is a half-metal in HSE06: the minority spin has a gap of 2.03 eV, with the Fermi level about 0.9 eV above the gap's lower edge.", "In r²SCAN it is a half-metal too."]}, "run_times": {"this_property": ["HSE06 single point with band energies (14 atoms, 48 k-points, bands at 9 k-points, spin-polarised): 81 s on 16 vCPUs (AMD EPYC).", "HSE06 single point with band energies (14 atoms, 48 k-points, bands at 9 k-points, spin-polarised): 58 s on 32 vCPUs (AMD EPYC).", "PBEsol+U single point, 2 runs (14 atoms, 15 k-points, spin-polarised): 11 to 12 s each on 4 vCPUs (AMD EPYC).", "PBEsol+U search for the lowest filling of the orbitals (14 atoms, 15 k-points, spin-polarised, light settings): 10 s on 4 vCPUs (AMD EPYC).", "Together these used 55 vCPU-minutes."]}}